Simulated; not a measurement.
{"formula": "Ca2Pt3GaAl4", "space_group": "P-4m2", "property": "plasma frequency and Fermi velocity", "method": {"name": "r²SCAN", "program": "The DFT code and BoltzTraP2 26.3.1", "known_error": "In our tests on 28 metals, its plasma frequencies missed the measured ones by 13% in the median and were mostly too high, most of all in the magnets Fe and FeSn, at 1.7 and 2.6 times the measured."}, "notes": ["BoltzTraP2 interpolated the bands from 702 irreducible k-points. The sums over the Fermi surface are at 300 K, without spin–orbit coupling. The plasma frequency is Drude's, unscreened. All electrons are taken to have one mean free path λ, which isn't calculated. Correlations that make electrons heavier are left out."], "structure": {"cell": {"a": 4.195, "c": 10.706}, "sites": [["Ca", "2g", 0, 0.5, 0.2496], ["Pt", "1a", 0, 0, 0], ["Pt", "2g", 0, 0.5, 0.6308], ["Ga", "1b", 0.5, 0.5, 0], ["Al", "1c", 0.5, 0.5, 0.5], ["Al", "1d", 0, 0, 0.5], ["Al", "2g", 0, 0.5, 0.8635]], "relaxed_in": "r²SCAN", "starting_structure": "a calculated one from the Alexandria database"}, "values": {"plasma_frequency_eV": 5.12, "rms_fermi_velocity_1e5_m_per_s": 6.51, "resistivity_times_mean_free_path_1e-16_ohm_m2": 12.6, "lowest_plasma_frequency_eV": 3.42, "highest_plasma_frequency_eV": 5.78, "resistivity_times_mean_free_path_along_best_axis_1e-16_ohm_m2": 9.92, "resistivity_times_mean_free_path_along_worst_axis_1e-16_ohm_m2": 28.0}, "ground_state": {"method": "r²SCAN", "program": "dft", "energy_above_hull_meV_per_atom": 53, "magnetic_order": "none"}, "notes_on_the_results": {"notes": ["The plasma frequency is 5.78 eV in the ab plane and 3.42 along c, with a root mean square of 5.12. On their own k-mesh, these sums have 0.45 states per eV and atom at the Fermi level.", "The resistivity times λ is 9.92 × 10⁻¹⁶ Ω m² in the ab plane and 28.0 along c, with a harmonic mean of 12.6."]}, "run_times": {"this_property": ["r²SCAN single point with band energies (10 atoms, 256 k-points, bands at 50 k-points): 34 s on 4 vCPUs (Intel Xeon).", "r²SCAN single point with band energies, 6 runs (10 atoms, 256 k-points): from 15 s (bands at 126 k-points) to 27 s (bands at 702 k-points) on 16 vCPUs (AMD EPYC), summing to 1.8 min.", "BoltzTraP2, band interpolation and Boltzmann transport, 4 runs (10 atoms): from 5 s (8 bands, 50 irreducible k-points) to 9 s (7 bands, 702 irreducible k-points) on 4 vCPUs (AMD EPYC), summing to 29 s.", "Together these used 34 vCPU-minutes."]}}